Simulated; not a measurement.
{"formula": "CaAg2SnSe4", "space_group": "I222", "property": "Mössbauer parameters", "of": {"nucleus": "119Sn"}, "method": {"name": "r²SCAN+rVV10", "program": "dft", "known_error": "In our tests its isomer shifts missed 27 measured ones by 0.12 mm/s on average, and its splittings were typically a quarter off, and too large for tin(II)."}, "notes": ["The parameters are for atoms at rest. Velocities are for the γ ray of 23.87 keV. The splitting has the sign of eQVzz, for the excited level's tabulated quadrupole moment Q of −132 mb (Stone, IAEA, INDC(NDS)-0833, 2021).", "The isomer shift is against CaSnO₃ or SnO₂, from the density at the nucleus by a straight line that is fitted to the measured shifts of 27 sites. How well it ranks similar crystals hasn't been tested.", "Spin–orbit coupling is left out, which can move the gradients at and beside Sn. In our tests it moved some heavy elements' by next to nothing, and Bi's in Bi₂Se₃ by over half.", "The remaining notes are on the crystal's structure and ground state.", "r²SCAN+rVV10 puts Cu's and Ag's filled d levels too high, so such a compound's gap is typically 0.6 to 1.1 eV too narrow, and can close."], "structure": {"cell": {"a": 7.154, "b": 7.429, "c": 7.817}, "sites": [["Ag", "4g", 0, 0.3013, 0], ["Ca", "2b", 0.5, 0, 0], ["Sn", "2c", 0, 0, 0.5], ["Se", "8k", 0.2029, 0.2037, 0.683]], "relaxed_in": "r²SCAN+rVV10", "starting_structure": "a calculated one from the Open Quantum Materials Database"}, "values": {"sites": {"Sn": {"isomer_shift_mm_per_s": 1.6, "quadrupole_splitting_mm_per_s": 0.09, "Vzz_1e21_V_per_m2": -1.09, "asymmetry": 0.06, "Vzz_axis": "along b"}}}, "ground_state": {"method": "r²SCAN+rVV10", "program": "dft", "energy_above_hull_meV_per_atom": 69, "magnetic_order": "none"}, "notes_on_the_results": {"notes": ["By Löwdin's projections, Sn's valence shell holds 1.25 s and 2.10 p electrons, of which the p orbital along the axis of Vzz holds 0.71 electrons, and the two across it 0.69 each on average. These counts move charge from anions to cations, so they compare only between sites with like neighbours, and to about 0.03 electron. In our tests an imbalance of under 0.2 electron followed the gradient poorly. In a few test crystals an s electron was worth about +3.6 mm/s of shift, and a p electron −0.4."]}, "run_times": {"this_property": ["r²SCAN+rVV10 single point with electric field gradients (8 atoms, 192 k-points): 24 s on 4 vCPUs (AMD EPYC).", "r²SCAN+rVV10 single point (8 atoms, 192 k-points): 29 s on 4 vCPUs (AMD EPYC).", "Together these used 3.5 vCPU-minutes."]}}